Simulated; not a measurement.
{"formula": "Pt6Cu5Ge", "space_group": "Cmmm", "property": "electric field gradients and quadrupole couplings", "method": {"name": "r²SCAN", "program": "dft", "known_error": "These runs use's own PAW data, which differ from the ground state's."}, "notes": ["The gradients are for atoms at rest. Vzz is the tensor's principal value of largest size. A coupling is the size of eQVzz/h, for the isotope's tabulated quadrupole moment Q (Stone, IAEA, INDC(NDS)-0833, 2021). A site's number counts its element's sites in the structure's order.", "Spin–orbit coupling is left out, which can move the gradients at and beside Pt. In our tests it moved some heavy elements' by next to nothing, and Bi's in Bi₂Se₃ by over half."], "caution": "Some of these results are doubtful; see the notes after them.", "structure": {"cell": {"a": 3.977, "b": 11.919, "c": 6.9}, "sites": [["Pt", "4k", 0, 0, 0.2615], ["Pt", "8n", 0, 0.3345, 0.2484], ["Cu", "2b", 0.5, 0, 0], ["Cu", "4i", 0, 0.165, 0], ["Cu", "4j", 0, 0.1755, 0.5], ["Ge", "2c", 0.5, 0, 0.5]], "relaxed_in": "r²SCAN", "starting_structure": "a calculated one from the Alexandria database"}, "values": {"sites": {"Pt1": {"Vzz_1e21_V_per_m2": -13.3, "asymmetry": 0.87, "Vzz_axis": "along b"}, "Pt2": {"Vzz_1e21_V_per_m2": 11.0, "asymmetry": 0.47, "Vzz_axis": "at 72° to its shortest bond (to Cu)"}, "Cu1": {"Vzz_1e21_V_per_m2": -0.97, "asymmetry": 0.69, "isotope": "63Cu", "quadrupole_coupling_size_MHz": 5.14, "highest_NQR_line_MHz": 2.77}, "Cu2": {"Vzz_1e21_V_per_m2": 0.68, "asymmetry": 0.08, "isotope": "63Cu", "quadrupole_coupling_size_MHz": 3.59, "highest_NQR_line_MHz": 1.8}, "Cu3": {"Vzz_1e21_V_per_m2": -0.92, "asymmetry": 0.29, "isotope": "63Cu", "quadrupole_coupling_size_MHz": 4.89, "highest_NQR_line_MHz": 2.48}, "Ge": {"Vzz_1e21_V_per_m2": -3.2, "asymmetry": 0.92, "isotope": "73Ge", "quadrupole_coupling_size_MHz": 15.2, "highest_NQR_line_MHz": 2.35}}}, "ground_state": {"method": "r²SCAN", "program": "dft", "energy_above_hull_meV_per_atom": 0, "magnetic_order": "none"}, "notes_on_the_results": {"notes": ["By Löwdin's projections in the DFT code, Pt1's d orbitals hold 9.12 electrons, and dxy + dx²−y² − (dxz + dyz)/2 − dz² is −0.03, with z along the axis of Vzz; Pt2's d orbitals hold 9.16 electrons, and dxy + dx²−y² − (dxz + dyz)/2 − dz² is −0.02, with z along the axis of Vzz. These counts move charge from anions to cations, so they compare only between sites with like neighbours, and to about 0.03 electron. A positive imbalance makes Vzz more positive, but uneven p orbitals, which aren't counted, often outweigh it.", "The gradient at Pt1 and Pt2 is what is left of large parts that cancel.", "At Cu1, Cu2, Cu3 and Ge, a coarser mesh of k-points may change the gradient by up to a quarter, or by 0.04 × 10²¹ V/m² where it is small.", "We haven't compared a gradient at Pt1 and Pt2 with measurement, so the known error doesn't cover it.", "Where the asymmetry is near 1, Vzz's sign and axis say little."]}, "run_times": {"this_property": ["r²SCAN single point with electric field gradients (12 atoms, 1,120 k-points): 2.2 min on 4 vCPUs (Intel Xeon).", "r²SCAN single point with electric field gradients on a coarser k-mesh as a check (12 atoms, 540 k-points): 79 s on 4 vCPUs (Intel Xeon).", "r²SCAN single point (12 atoms, 540 k-points): 69 s on 4 vCPUs (AMD EPYC).", "Together these used 19 vCPU-minutes."]}}